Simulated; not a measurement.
{"formula": "Pd4Zn", "space_group": "R-3m", "property": "Bader charges", "method": {"name": "r²SCAN, with Bader's analysis of the density", "program": "our DFT code", "known_error": "In our tests on over 100 crystals, our DFT code's and VASP's mean charges of an element differed by 0.01 e in the median, and by about 0.3 e at most, in perchlorates, where our DFT code's match a calculation with all the electrons."}, "notes": ["Sites are numbered by element in the order of the structure's list, and are given only where an element's atoms differ by 0.05 e or more.", "A Bader charge is not an oxidation state: in a salt it's usually smaller, and in an alloy it also counts how the atoms share the space.", "Our own script averages the atoms' charges, and gives any maximum of the density on a bond between two like atoms of a non-metal or metalloid to those atoms.", "Electrons between the atoms, as in an electride, count as an atom's unless the density has a maximum there."], "caution": "The crystal's structure or ground state is in some doubt; see the notes after the results.", "structure": {"cell": {"a": 2.788, "c": 32.629}, "sites": [["Pd", "6c", 0, 0, 0.2014], ["Pd", "6c", 0, 0, 0.3951], ["Zn", "3a", 0, 0, 0]], "relaxed_in": "r²SCAN", "starting_structure": "a calculated one from the Materials Project"}, "values": {"mean_charges_e": {"Pd": -0.12, "Zn": 0.47}, "charges_of_unlike_sites_e": {"Pd1": -0.02, "Pd2": -0.21}, "mean_basin_volumes_Å3": {"Pd": 15.5, "Zn": 11.2}}, "ground_state": {"method": "r²SCAN", "program": "our DFT code", "energy_above_hull_meV_per_atom": 77, "magnetic_order": "antiferromagnetic", "kind_of_order_is_decided_in_this_method": false}, "notes_on_the_results": {"notes": ["The remaining notes are on the crystal's structure and ground state.", "The magnetic order is undecided, since the lowest states are too close to rank with confidence. DFT often gives a metal weak moments that the real one lacks, so this one's may not be real."]}, "run_times": {"this_property": ["Our DFT code, r²SCAN single point with Bader charges (10 atoms, 784 k-points, spin-polarised): 27 s on 16 vCPUs (Intel Xeon)."]}}